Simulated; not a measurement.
{"formula": "LiMgCrO4", "space_group": "Cmcm", "property": "magnetic ground state among collinear orders", "method": {"name": "r²SCAN+U (U = 1 eV on Cr)", "program": "dft", "known_error": "On oxides and halides with a U in our tests, it told rightly whether a magnet has a net moment or is an antiferromagnet in 158 of 184, missed measured ordered moments by 0.3 μB on average, and gave an order to 10 of 11 that really have none. Its competing phases and elements may have used any of our builds. Put on one zero, their energies agreed within 0.13 meV per atom in nine of ten, but about one magnetic run in fifty ended in another state."}, "notes": ["The moments are spins alone, and a site's is that within a sphere whose radius is about 0.4 of its atom's shortest bond.", "A label such as O1 counts that element's sites, in the structure's order."], "caution": "Some of these results are doubtful; see the notes after them.", "values": {"magnetic_order": "antiferromagnetic", "kind_of_order_is_decided_in_this_method": true, "net_moment_μB_per_formula_unit": 0.0, "site_moments_μB": {"Cr": [0.79, -0.79], "O1": [0.04, -0.04], "O2": [0.03, -0.03]}, "list_of_orders": [{"order": "the ground state's order (spins opposed in all of the Cr–Cr pairs at 4.03 Å, half at 4.51 Å and half at 5.09 Å)", "energy_meV_per_magnetic_atom": -2.1}, {"order": "spins opposed in all of the Cr–Cr pairs at 4.03 Å, all at 4.51 Å and none at 5.09 Å", "energy_meV_per_magnetic_atom": -1.9}, {"order": "spins opposed in half of the Cr–Cr pairs at 4.03 Å, half at 4.51 Å and half at 5.09 Å", "energy_meV_per_magnetic_atom": -1.4}, {"order": "spins opposed in half of the Cr–Cr pairs at 4.03 Å, half at 4.51 Å and none at 5.09 Å", "energy_meV_per_magnetic_atom": -0.9}, {"order": "parallel spins", "energy_meV_per_magnetic_atom": 0}]}, "structure": {"cell": {"a": 5.559, "b": 8.523, "c": 6.228}, "sites": [["Li", "4c", 0, 0.3468, 0.25], ["Mg", "4a", 0, 0, 0], ["Cr", "4c", 0, 0.6503, 0.25], ["O", "8f", 0, 0.245, 0.526], ["O", "8g", 0.244, 0.52, 0.25]], "relaxed_in": "r²SCAN+U (U = 1 eV on Cr)", "starting_structure": "a calculated one from the Open Quantum Materials Database"}, "ground_state": {"method": "r²SCAN+U", "program": "dft", "energy_above_hull_meV_per_atom": 59}, "notes_on_the_results": {"notes": ["By their coarse meshes of k-points, the list's energies can be several meV off.", "Spins are opposed in all of the Cr–Cr pairs at 4.03 Å and in half at 4.51 Å. The spins form (110) layers 1.4 to 3.3 Å apart, two up and two down.", "This is the lowest state found from 15 collinear starts. The list's distances and energies, per Cr, are from rougher runs with fewer k-points, on the structure relaxed from parallel spins. With the full k-points, and relaxed only where that promised a gain, this state lies 2.1 meV per Cr below parallel spins. Relaxing this order promised next to no gain, so its structure is the one to which the parallel start relaxed. The list leaves out further states, from −0.8 up.", "The electrons with a U may settle in several states, and this is the lowest that a search found in this cell.", "In our tests on oxides of tetravalent or pentavalent Cr, so narrow a gap in r²SCAN with a U was typically a quarter of HSE06's. So it may be several times too narrow, though the only one that we could set against measurement was too wide."]}}